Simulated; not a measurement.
{"formula": "CuBi2", "space_group": "C2/m", "property": "electric field gradients and quadrupole couplings", "method": {"name": "r²SCAN+rVV10", "program": "dft", "known_error": "In our tests on 74 crystals, 83 quadrupole couplings of various elements lay typically 10% from the measured ones, and within 25% four times in five, though small ones can be far off."}, "notes": ["The gradients are for atoms at rest. Vzz is the tensor's principal value of largest size. A coupling is the size of eQVzz/h, for the isotope's tabulated quadrupole moment Q (Stone, IAEA, INDC(NDS)-0833, 2021, and for Bi arXiv:2503.19488). A site's number counts its element's sites in the structure's order. The gradients are calculated with harder PAW data than usual, which can change the gradients at elements other than Bi by about a tenth.", "Spin–orbit coupling is left out, which can move the gradients at and beside Bi. In our tests it moved some heavy elements' by next to nothing, and Bi's in Bi₂Se₃ by over half."], "caution": "Some of these results are doubtful; see the notes after them.", "structure": {"cell": {"a": 12.967, "b": 4.108, "c": 5.659, "beta": 101.25}, "sites": [["Cu", "4i", 0.2271, 0, 0.3606], ["Bi", "4i", 0.1628, 0, 0.8274], ["Bi", "4i", 0.4237, 0, 0.695]], "relaxed_in": "r²SCAN+rVV10", "starting_structure": "a calculated one from the Alexandria database"}, "values": {"sites": {"Cu": {"Vzz_1e21_V_per_m2": -1.46, "asymmetry": 0.31, "isotope": "63Cu", "quadrupole_coupling_size_MHz": 7.74, "highest_NQR_line_MHz": 3.93}, "Bi1": {"Vzz_1e21_V_per_m2": 23.7, "asymmetry": 0.08, "Vzz_axis": "towards a neighbouring Cu", "isotope": "209Bi", "quadrupole_coupling_size_MHz": 242, "highest_NQR_line_MHz": 40.4}, "Bi2": {"Vzz_1e21_V_per_m2": -16.4, "asymmetry": 0.78, "Vzz_axis": "along b", "isotope": "209Bi", "quadrupole_coupling_size_MHz": 167, "highest_NQR_line_MHz": 26.4}}}, "ground_state": {"method": "r²SCAN+rVV10", "program": "dft", "energy_above_hull_meV_per_atom": 137, "magnetic_order": "none"}, "notes_on_the_results": {"notes": ["By Löwdin's projections, Bi1's p orbital along the axis of Vzz holds 1.01 electrons, and the two across it 1.10 each on average; Bi2's p orbital along the axis of Vzz holds 1.16 electrons, and the two across it 1.06 each on average. These counts move charge from anions to cations, so they compare only between sites with like neighbours, and to about 0.03 electron. In our tests an imbalance of under 0.2 electron followed the gradient poorly.", "At Cu, a coarser mesh of k-points may change the gradient by up to a quarter, or by 0.04 × 10²¹ V/m² where it is small."]}, "run_times": {"this_property": ["r²SCAN+rVV10 single point with electric field gradients, 2 runs (6 atoms, 800 eV cutoff): 57 s (1,440 k-points) and 83 s (3,234 k-points) on 16 vCPUs.", "r²SCAN+rVV10 single point (6 atoms, 588 k-points): 21 s on 16 vCPUs (Intel Xeon).", "Together these used 43 vCPU-minutes."]}}